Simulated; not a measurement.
{"material": "amorphous Ti₀.₇Ta₀.₃O₁.₅₆N₀.₃₉ on GaN", "family": "amorphous insulators on GaN and silicon carbide", "design": {"channel": "GaN", "host": "Ti", "guest": "Ta", "share": 0.3, "nitrogen": 0.2}, "what": "one periodic stack of amorphous Ti₀.₇Ta₀.₃O₁.₅₆N₀.₃₉ and GaN(0001), with two interfaces", "formula": "Ga120Ta11Ti26H18N135O66", "method": "Quenched from the melt with the learned potential PET-MAD, and partly relaxed in r²SCAN with the channel's inner planes held. The barriers use this stack's line-up, HSE06 edges for the channel, and dielectric-dependent PBE0 edges for the vibrating glass. The channel is two mirrored halves, whose backs are capped with hydrogen and face each other across a gap.", "check_against_measurements": {"summary": "Barriers for holes were compared with 18 photoemission values from three groups, mostly of simple oxides on GaN. A change of insulator within one group's values was 0.63 eV off, against 1.03 eV for predicting no change, but among the metal oxides alone it was hardly better than predicting no change. Barriers for electrons failed the same check (1.6 eV off, no better than no change), and oxynitrides, the interface's own dipole and the other properties are unchecked.", "properties": {"barrier for holes": {"bar": "missed, with an error in a change of 0.63 eV, where 0.5 was allowed and predicting no change gives 1.03", "least_change_taken_as_resolved": "0.65 eV"}}, "failed": {"barrier for electrons": "an error in a change of 1.63 eV, against a bar of 0.50 and 1.60 for predicting no change"}}, "known_limit": "Against 12 measured cases on GaN and SiC, ten of this method's conduction edges were within about 0.8 eV, as often high as low. MgO's was about 3 eV too low, and that of an oxide of Al and Ti 1.5 eV too high. So a change in the barrier for electrons between insulators was no better than predicting none.", "caveats": ["By our own rule, a cell is partly crystallised if its cations' strongest Bragg peak is over half a perfect crystal's. Glassy ones have 0.15 to 0.4 of it, and some lie between.", "The hybrid's gaps of these glasses can miss those of real films by about 2 eV either way. Silica's is 9.9 eV against a measured 8.9 (Afanas'ev and Stesmans, 2000), and MgO's barriers on GaN are 2.3 eV for holes and 0.1 for electrons, against a measured 1.2 and 2.8 (Supardan and colleagues, 2019)."], "against_photoemission": "This very pair wasn't compared. In the check's TiO₂ on GaN, the insulator's conduction edge over the channel's valence edge is 0.53 eV above one group's measured value, and the barrier for holes is 0.34 eV above one group's measured value. Nitrogen moves the valence edge, and this design may miss by another amount.", "quench_ps": 13.8, "partly_crystallised": false, "strongest_bragg_peak_of_the_cations": 0.277, "barriers_ev": {"electrons": 0.15, "holes": 0.458}, "r2scan_gap_at_one_k_point_ev": 2.003, "largest_force_left_ev_angstrom": 0.101, "structure_from_learned_potential": {"lattice_angstrom": [[9.567, 5.524, 0.0], [-9.567, 5.524, 0.0], [0.0, 0.0, 45.39]], "sites_fractional": [["Ga", 0.9976, 0.5002, 0.6161], ["Ga", 0.1667, 0.8385, 0.6163], ["Ga", 0.9956, 0.9976, 0.6191], ["Ga", 0.1633, 0.334, 0.6144], ["Ga", 0.3306, 0.6698, 0.618], ["Ga", 0.3265, 0.1681, 0.6215], ["Ga", 0.4923, 0.4972, 0.6212], ["Ga", 0.6578, 0.8263, 0.6219], ["Ga", 0.4947, 0.0028, 0.6174], ["Ga", 0.6666, 0.3376, 0.6183], ["Ga", 0.8347, 0.6694, 0.6175], ["Ga", 0.8282, 0.1625, 0.6149], ["N", 0.1645, 0.6682, 0.6043], ["N", 0.3311, 0.007, 0.6034], ["N", 0.1618, 0.1648, 0.6041], ["N", 0.3327, 0.5031, 0.604], ["N", 0.4987, 0.8364, 0.6049], ["N", 0.4954, 0.3337, 0.6062], ["N", 0.6609, 0.662, 0.6061], ["N", 0.8251, 0.9911, 0.6051], ["N", 0.6633, 0.1691, 0.6042], ["N", 0.8324, 0.5011, 0.6028], ["N", 0.9988, 0.8353, 0.6026], ["N", 0.9959, 0.3334, 0.6024], ["Ga", 0.1667, 0.6671, 0.5608], ["Ga", 0.3332, 0.0018, 0.5609], ["Ga", 0.1664, 0.165, 0.5611], ["Ga", 0.3346, 0.5011, 0.5609], ["Ga", 0.5008, 0.8341, 0.5615], ["Ga", 0.4988, 0.3333, 0.5621], ["Ga", 0.6655, 0.6659, 0.5621], ["Ga", 0.8321, 0.9971, 0.5615], ["Ga", 0.6657, 0.1673, 0.5608], ["Ga", 0.833, 0.5002, 0.5605], ["Ga", 0.9998, 0.8336, 0.5605], ["Ga", 0.9995, 0.3336, 0.5598], ["N", 0.0, 0.5, 0.5468], ["N", 0.1667, 0.8333, 0.5468], ["N", 0.0, 0.0, 0.5468], ["N", 0.1667, 0.3333, 0.5468], ["N", 0.3333, 0.6667, 0.5468], ["N", 0.3333, 0.1667, 0.5468], ["N", 0.5, 0.5, 0.5468], ["N", 0.6667, 0.8333, 0.5468], ["N", 0.5, 0.0, 0.5468], ["N", 0.6667, 0.3333, 0.5468], ["N", 0.8333, 0.6667, 0.5468], ["N", 0.8333, 0.1667, 0.5468], ["Ga", 0.0, 0.5, 0.5037], ["Ga", 0.1667, 0.8333, 0.5037], ["Ga", 0.0, 0.0, 0.5037], ["Ga", 0.1667, 0.3333, 0.5037], ["Ga", 0.3333, 0.6667, 0.5037], ["Ga", 0.3333, 0.1667, 0.5037], ["Ga", 0.5, 0.5, 0.5037], ["Ga", 0.6667, 0.8333, 0.5037], ["Ga", 0.5, 0.0, 0.5037], ["Ga", 0.6667, 0.3333, 0.5037], ["Ga", 0.8333, 0.6667, 0.5037], ["Ga", 0.8333, 0.1667, 0.5037], ["N", 0.1667, 0.6667, 0.4896], ["N", 0.3333, 1.0, 0.4896], ["N", 0.1667, 0.1667, 0.4896], ["N", 0.3333, 0.5, 0.4896], ["N", 0.5, 0.8333, 0.4896], ["N", 0.5, 0.3333, 0.4896], ["N", 0.6667, 0.6667, 0.4896], ["N", 0.8333, 1.0, 0.4896], ["N", 0.6667, 0.1667, 0.4896], ["N", 0.8333, 0.5, 0.4896], ["N", 0.0, 0.8333, 0.4896], ["N", 1.0, 0.3333, 0.4896], ["Ga", 0.1667, 0.6667, 0.4465], ["Ga", 0.3333, 1.0, 0.4465], ["Ga", 0.1667, 0.1667, 0.4465], ["Ga", 0.3333, 0.5, 0.4465], ["Ga", 0.5, 0.8333, 0.4465], ["Ga", 0.5, 0.3333, 0.4465], ["Ga", 0.6667, 0.6667, 0.4465], ["Ga", 0.8333, 1.0, 0.4465], ["Ga", 0.6667, 0.1667, 0.4465], ["Ga", 0.8333, 0.5, 0.4465], ["Ga", 0.0, 0.8333, 0.4465], ["Ga", 1.0, 0.3333, 0.4465], ["N", 0.0, 0.5, 0.4324], ["N", 0.1667, 0.8333, 0.4324], ["N", 0.0, 0.0, 0.4324], ["N", 0.1667, 0.3333, 0.4324], ["N", 0.3333, 0.6667, 0.4324], ["N", 0.3333, 0.1667, 0.4324], ["N", 0.5, 0.5, 0.4324], ["N", 0.6667, 0.8333, 0.4324], ["N", 0.5, 0.0, 0.4324], ["N", 0.6667, 0.3333, 0.4324], ["N", 0.8333, 0.6667, 0.4324], ["N", 0.8333, 0.1667, 0.4324], ["Ga", 0.0, 0.5, 0.3893], ["Ga", 0.1667, 0.8333, 0.3893], ["Ga", 0.0, 0.0, 0.3893], ["Ga", 0.1667, 0.3333, 0.3893], ["Ga", 0.3333, 0.6667, 0.3893], ["Ga", 0.3333, 0.1667, 0.3893], ["Ga", 0.5, 0.5, 0.3893], ["Ga", 0.6667, 0.8333, 0.3893], ["Ga", 0.5, 0.0, 0.3893], ["Ga", 0.6667, 0.3333, 0.3893], ["Ga", 0.8333, 0.6667, 0.3893], ["Ga", 0.8333, 0.1667, 0.3893], ["N", 0.1667, 0.6667, 0.3752], ["N", 0.3333, 1.0, 0.3752], ["N", 0.1667, 0.1667, 0.3752], ["N", 0.3333, 0.5, 0.3752], ["N", 0.5, 0.8333, 0.3752], ["N", 0.5, 0.3333, 0.3752], ["N", 0.6667, 0.6667, 0.3752], ["N", 0.8333, 1.0, 0.3752], ["N", 0.6667, 0.1667, 0.3752], ["N", 0.8333, 0.5, 0.3752], ["N", 0.0, 0.8333, 0.3752], ["N", 1.0, 0.3333, 0.3752], ["H", 0.3333, 1.0, 0.3527], ["H", 0.1667, 0.1667, 0.3527], ["H", 0.3333, 0.5, 0.3527], ["H", 0.5, 0.8333, 0.3527], ["H", 0.6667, 0.6667, 0.3527], ["H", 0.6667, 0.1667, 0.3527], ["H", 0.8333, 0.5, 0.3527], ["H", 0.0, 0.8333, 0.3527], ["H", 1.0, 0.3333, 0.3527], ["Ga", 0.0032, 0.5063, 0.0006], ["Ga", 0.1677, 0.8354, 0.0008], ["Ga", 0.0064, 0.0022, 0.9992], ["Ga", 0.1731, 0.3388, 0.9997], ["Ga", 0.3339, 0.6704, 0.0019], ["Ga", 0.3357, 0.1707, 0.9976], ["Ga", 0.5053, 0.5091, 0.9984], ["Ga", 0.6722, 0.8389, 0.998], ["Ga", 0.5041, 0.0015, 0.9973], ["Ga", 0.6704, 0.3384, 0.0017], ["Ga", 0.8372, 0.6719, 0.9998], ["Ga", 0.8381, 0.172, 0.0014], ["N", 0.168, 0.67, 0.0151], ["N", 0.3388, 0.004, 0.0123], ["N", 0.1699, 0.1706, 0.0137], ["N", 0.3374, 0.5042, 0.0148], ["N", 0.5051, 0.837, 0.0131], ["N", 0.5015, 0.3385, 0.0126], ["N", 0.6705, 0.6737, 0.014], ["N", 0.8378, 0.0038, 0.0133], ["N", 0.6678, 0.1669, 0.014], ["N", 0.8364, 0.5058, 0.0149], ["N", 0.0028, 0.8377, 0.0152], ["N", 0.0054, 0.3382, 0.014], ["Ga", 0.1666, 0.667, 0.0576], ["Ga", 0.3346, 0.001, 0.0561], ["Ga", 0.1671, 0.1671, 0.0566], ["Ga", 0.3342, 0.5002, 0.0572], ["Ga", 0.5016, 0.8344, 0.0566], ["Ga", 0.4995, 0.3342, 0.0564], ["Ga", 0.667, 0.6677, 0.0567], ["Ga", 0.8339, 0.9997, 0.0567], ["Ga", 0.6662, 0.1659, 0.0571], ["Ga", 0.834, 0.5014, 0.0574], ["Ga", 1.0, 0.8338, 0.0574], ["Ga", 0.0014, 0.3342, 0.0571], ["N", 0.0, 0.5, 0.0713], ["N", 0.1667, 0.8333, 0.0713], ["N", 0.0, 0.0, 0.0713], ["N", 0.1667, 0.3333, 0.0713], ["N", 0.3333, 0.6667, 0.0713], ["N", 0.3333, 0.1667, 0.0713], ["N", 0.5, 0.5, 0.0713], ["N", 0.6667, 0.8333, 0.0713], ["N", 0.5, 0.0, 0.0713], ["N", 0.6667, 0.3333, 0.0713], ["N", 0.8333, 0.6667, 0.0713], ["N", 0.8333, 0.1667, 0.0713], ["Ga", 0.0, 0.5, 0.1144], ["Ga", 0.1667, 0.8333, 0.1144], ["Ga", 0.0, 0.0, 0.1144], ["Ga", 0.1667, 0.3333, 0.1144], ["Ga", 0.3333, 0.6667, 0.1144], ["Ga", 0.3333, 0.1667, 0.1144], ["Ga", 0.5, 0.5, 0.1144], ["Ga", 0.6667, 0.8333, 0.1144], ["Ga", 0.5, 0.0, 0.1144], ["Ga", 0.6667, 0.3333, 0.1144], ["Ga", 0.8333, 0.6667, 0.1144], ["Ga", 0.8333, 0.1667, 0.1144], ["N", 0.1667, 0.6667, 0.1285], ["N", 0.3333, 1.0, 0.1285], ["N", 0.1667, 0.1667, 0.1285], ["N", 0.3333, 0.5, 0.1285], ["N", 0.5, 0.8333, 0.1285], ["N", 0.5, 0.3333, 0.1285], ["N", 0.6667, 0.6667, 0.1285], ["N", 0.8333, 1.0, 0.1285], ["N", 0.6667, 0.1667, 0.1285], ["N", 0.8333, 0.5, 0.1285], ["N", 0.0, 0.8333, 0.1285], ["N", 1.0, 0.3333, 0.1285], ["Ga", 0.1667, 0.6667, 0.1717], ["Ga", 0.3333, 1.0, 0.1717], ["Ga", 0.1667, 0.1667, 0.1717], ["Ga", 0.3333, 0.5, 0.1717], ["Ga", 0.5, 0.8333, 0.1717], ["Ga", 0.5, 0.3333, 0.1717], ["Ga", 0.6667, 0.6667, 0.1717], ["Ga", 0.8333, 1.0, 0.1717], ["Ga", 0.6667, 0.1667, 0.1717], ["Ga", 0.8333, 0.5, 0.1717], ["Ga", 0.0, 0.8333, 0.1717], ["Ga", 1.0, 0.3333, 0.1717], ["N", 0.0, 0.5, 0.1858], ["N", 0.1667, 0.8333, 0.1858], ["N", 0.0, 0.0, 0.1858], ["N", 0.1667, 0.3333, 0.1858], ["N", 0.3333, 0.6667, 0.1858], ["N", 0.3333, 0.1667, 0.1858], ["N", 0.5, 0.5, 0.1858], ["N", 0.6667, 0.8333, 0.1858], ["N", 0.5, 0.0, 0.1858], ["N", 0.6667, 0.3333, 0.1858], ["N", 0.8333, 0.6667, 0.1858], ["N", 0.8333, 0.1667, 0.1858], ["Ga", 0.0, 0.5, 0.2289], ["Ga", 0.1667, 0.8333, 0.2289], ["Ga", 0.0, 0.0, 0.2289], ["Ga", 0.1667, 0.3333, 0.2289], ["Ga", 0.3333, 0.6667, 0.2289], ["Ga", 0.3333, 0.1667, 0.2289], ["Ga", 0.5, 0.5, 0.2289], ["Ga", 0.6667, 0.8333, 0.2289], ["Ga", 0.5, 0.0, 0.2289], ["Ga", 0.6667, 0.3333, 0.2289], ["Ga", 0.8333, 0.6667, 0.2289], ["Ga", 0.8333, 0.1667, 0.2289], ["N", 0.1667, 0.6667, 0.243], ["N", 0.3333, 1.0, 0.243], ["N", 0.1667, 0.1667, 0.243], ["N", 0.3333, 0.5, 0.243], ["N", 0.5, 0.8333, 0.243], ["N", 0.5, 0.3333, 0.243], ["N", 0.6667, 0.6667, 0.243], ["N", 0.8333, 1.0, 0.243], ["N", 0.6667, 0.1667, 0.243], ["N", 0.8333, 0.5, 0.243], ["N", 0.0, 0.8333, 0.243], ["N", 1.0, 0.3333, 0.243], ["H", 0.3333, 1.0, 0.2655], ["H", 0.1667, 0.1667, 0.2655], ["H", 0.3333, 0.5, 0.2655], ["H", 0.5, 0.8333, 0.2655], ["H", 0.6667, 0.6667, 0.2655], ["H", 0.6667, 0.1667, 0.2655], ["H", 0.8333, 0.5, 0.2655], ["H", 0.0, 0.8333, 0.2655], ["H", 1.0, 0.3333, 0.2655], ["O", 0.9886, 0.4148, 0.8995], ["Ti", 0.0294, 0.4637, 0.786], ["O", 0.534, 0.4875, 0.7475], ["O", 0.1844, 0.8667, 0.6569], ["N", 0.8795, 0.6786, 0.6578], ["O", 0.7598, 0.1848, 0.7564], ["O", 0.5274, 0.4268, 0.8557], ["O", 0.3145, 0.6619, 0.9612], ["O", 0.2656, 0.8551, 0.7915], ["O", 0.2054, 0.701, 0.7382], ["O", 0.2953, 0.3644, 0.7757], ["O", 0.7035, 0.1505, 0.8543], ["Ti", 0.3686, 0.0588, 0.8017], ["Ti", 0.883, 0.043, 0.9397], ["O", 0.9822, 0.2484, 0.8618], ["N", 0.2352, 0.5868, 0.7875], ["N", 0.5394, 0.0837, 0.8091], ["O", 0.3204, 0.0379, 0.8428], ["Ta", 0.8564, 0.5226, 0.6783], ["Ti", 0.2554, 0.5724, 0.742], ["O", 0.3223, 0.2683, 0.7221], ["Ti", 0.855, 0.5309, 0.8213], ["N", 0.8213, 0.4895, 0.861], ["Ti", 0.2786, 0.4512, 0.8093], ["O", 0.698, 0.329, 0.9622], ["O", 0.7274, 0.8301, 0.7889], ["Ti", 0.1575, 0.3058, 0.8846], ["Ti", 0.9094, 0.9172, 0.7687], ["Ta", 0.2747, 0.3168, 0.6858], ["O", 0.8329, 0.1003, 0.8098], ["Ti", 0.9464, 0.2309, 0.7349], ["O", 0.0696, 0.3365, 0.806], ["Ta", 0.5018, 0.0421, 0.8569], ["O", 0.0349, 0.033, 0.7979], ["O", 0.3326, 0.6701, 0.6589], ["O", 0.861, 0.2981, 0.7068], ["N", 0.5425, 0.1998, 0.7056], ["O", 0.8325, 0.8319, 0.9097], ["O", 0.4371, 0.8524, 0.8377], ["Ti", 0.4063, 0.3043, 0.7592], ["N", 0.832, 0.6899, 0.9586], ["N", 0.2153, 0.2862, 0.8411], ["O", 0.5199, 0.9825, 0.9567], ["N", 0.22, 0.6968, 0.87], ["Ta", 0.3802, 0.0599, 0.6858], ["O", 0.5066, 0.208, 0.8748], ["O", 0.9842, 0.4861, 0.9603], ["O", 0.7636, 0.4816, 0.7181], ["N", 0.0467, 0.607, 0.8258], ["O", 0.9203, 0.555, 0.7711], ["Ti", 0.4006, 0.7377, 0.8754], ["Ta", 0.019, 0.576, 0.8786], ["O", 0.8564, 0.1837, 0.9587], ["Ti", 0.8258, 0.2163, 0.8846], ["O", 0.2896, 0.4966, 0.7063], ["O", 0.9897, 0.6904, 0.7073], ["Ta", 0.6827, 0.2881, 0.732], ["Ti", 0.586, 0.6595, 0.7582], ["O", 0.3989, 0.2448, 0.8082], ["O", 0.9886, 0.4761, 0.6589], ["O", 0.4736, 0.6961, 0.7356], ["Ti", 0.0391, 0.8525, 0.6774], ["Ti", 0.4493, 0.6509, 0.6812], ["O", 0.6431, 0.781, 0.8566], ["Ti", 0.5673, 0.9146, 0.9265], ["Ti", 0.8963, 0.6554, 0.7427], ["N", 0.5145, 0.556, 0.9573], ["Ta", 0.012, 0.1481, 0.826], ["Ta", 0.2331, 0.8933, 0.7438], ["O", 0.4373, 0.4817, 0.6637], ["Ti", 0.1856, 0.1205, 0.9299], ["Ti", 0.7258, 0.1719, 0.7981], ["O", 0.2127, 0.3699, 0.9592], ["O", 0.0606, 0.2364, 0.7035], ["O", 0.4739, 0.0215, 0.657], ["O", 0.3194, 0.0777, 0.7618], ["O", 0.0319, 0.8401, 0.757], ["O", 0.2749, 0.4791, 0.8995], ["O", 0.1783, 0.9627, 0.7087], ["N", 0.4775, 0.9315, 0.8913], ["N", 0.3166, 0.186, 0.6642], ["Ti", 0.6916, 0.6716, 0.9362], ["O", 0.6646, 0.5287, 0.909], ["O", 0.2787, 0.2331, 0.8916], ["Ti", 0.6562, 0.4043, 0.8841], ["O", 0.9168, 0.0498, 0.7469], ["O", 0.703, 0.3854, 0.6579], ["O", 0.1314, 0.8111, 0.9614], ["O", 0.8484, 0.1654, 0.6552], ["O", 0.4854, 0.7222, 0.9135], ["O", 0.7336, 0.2952, 0.9058], ["Ti", 0.8411, 0.3443, 0.9432], ["Ti", 0.9787, 0.3021, 0.6743], ["N", 0.0661, 0.4076, 0.7493], ["O", 0.941, 0.9965, 0.8544], ["O", 0.5019, 0.5956, 0.7977], ["O", 0.996, 0.9692, 0.6593], ["O", 0.1489, 0.3326, 0.6551], ["N", 0.0112, 0.0014, 0.9568], ["O", 0.7776, 0.7316, 0.7448], ["O", 0.7016, 0.8744, 0.9551], ["O", 0.607, 0.769, 0.6614], ["O", 0.7742, 0.6428, 0.8165], ["Ta", 0.373, 0.2505, 0.8508], ["O", 0.9946, 0.6803, 0.9063], ["Ti", 0.0131, 0.8131, 0.9364], ["Ti", 0.7945, 0.9079, 0.879], ["Ti", 0.6554, 0.7072, 0.8201], ["O", 0.0447, 0.1774, 0.9142], ["O", 0.3166, 0.1659, 0.9575], ["O", 0.3836, 0.9392, 0.7187], ["O", 0.585, 0.2993, 0.764], ["Ta", 0.3457, 0.5366, 0.9406], ["N", 0.7605, 0.0347, 0.9036], ["Ta", 0.2506, 0.7107, 0.8213], ["O", 0.1437, 0.9637, 0.9125], ["O", 0.8315, 0.3576, 0.8065], ["O", 0.3313, 0.5906, 0.8387]]}, "structure_after_r2scan": {"lattice_angstrom": [[9.567, 5.524, 0.0], [-9.567, 5.524, 0.0], [0.0, 0.0, 45.39]], "sites_fractional": [["Ga", 0.9976, 0.4978, 0.6163], ["Ga", 0.1663, 0.8365, 0.6164], ["Ga", 0.9952, 0.9953, 0.6192], ["Ga", 0.1641, 0.3324, 0.615], ["Ga", 0.3293, 0.6669, 0.6167], ["Ga", 0.3262, 0.1658, 0.6218], ["Ga", 0.4919, 0.4942, 0.6203], ["Ga", 0.6566, 0.8239, 0.6215], ["Ga", 0.4943, 0.0004, 0.617], ["Ga", 0.6661, 0.3352, 0.6183], ["Ga", 0.8346, 0.667, 0.6181], ["Ga", 0.8283, 0.1605, 0.6153], ["N", 0.1629, 0.6664, 0.6039], ["N", 0.3304, 0.0047, 0.6033], ["N", 0.1614, 0.163, 0.6043], ["N", 0.3323, 0.5004, 0.6034], ["N", 0.4978, 0.8343, 0.6044], ["N", 0.4954, 0.3309, 0.6059], ["N", 0.6614, 0.6602, 0.6059], ["N", 0.825, 0.9895, 0.6051], ["N", 0.6638, 0.1672, 0.6041], ["N", 0.8326, 0.4993, 0.603], ["N", 0.9983, 0.8331, 0.6029], ["N", 0.9962, 0.3313, 0.6026], ["Ga", 0.1662, 0.6669, 0.5606], ["Ga", 0.3329, 0.0016, 0.5609], ["Ga", 0.1663, 0.1649, 0.5613], ["Ga", 0.3342, 0.5003, 0.5606], ["Ga", 0.5008, 0.834, 0.5613], ["Ga", 0.4987, 0.3328, 0.562], ["Ga", 0.6658, 0.6657, 0.5621], ["Ga", 0.8322, 0.997, 0.5615], ["Ga", 0.6659, 0.1672, 0.5609], ["Ga", 0.8331, 0.5003, 0.5606], ["Ga", 0.9996, 0.8334, 0.5607], ["Ga", 0.9997, 0.3335, 0.56], ["N", 0.0, 0.5, 0.5468], ["N", 0.1667, 0.8333, 0.5468], ["N", 0.0, 0.0, 0.5468], ["N", 0.1667, 0.3333, 0.5468], ["N", 0.3333, 0.6667, 0.5468], ["N", 0.3333, 0.1667, 0.5468], ["N", 0.5, 0.5, 0.5468], ["N", 0.6667, 0.8333, 0.5468], ["N", 0.5, 0.0, 0.5468], ["N", 0.6667, 0.3333, 0.5468], ["N", 0.8333, 0.6667, 0.5468], ["N", 0.8333, 0.1667, 0.5468], ["Ga", 0.0, 0.5, 0.5037], ["Ga", 0.1667, 0.8333, 0.5037], ["Ga", 0.0, 0.0, 0.5037], ["Ga", 0.1667, 0.3333, 0.5037], ["Ga", 0.3333, 0.6667, 0.5037], ["Ga", 0.3333, 0.1667, 0.5037], ["Ga", 0.5, 0.5, 0.5037], ["Ga", 0.6667, 0.8333, 0.5037], ["Ga", 0.5, 0.0, 0.5037], ["Ga", 0.6667, 0.3333, 0.5037], ["Ga", 0.8333, 0.6667, 0.5037], ["Ga", 0.8333, 0.1667, 0.5037], ["N", 0.1667, 0.6667, 0.4896], ["N", 0.3333, 1.0, 0.4896], ["N", 0.1667, 0.1667, 0.4896], ["N", 0.3333, 0.5, 0.4896], ["N", 0.5, 0.8333, 0.4896], ["N", 0.5, 0.3333, 0.4896], ["N", 0.6667, 0.6667, 0.4896], ["N", 0.8333, 1.0, 0.4896], ["N", 0.6667, 0.1667, 0.4896], ["N", 0.8333, 0.5, 0.4896], ["N", 0.0, 0.8333, 0.4896], ["N", 1.0, 0.3333, 0.4896], ["Ga", 0.1667, 0.6667, 0.4465], ["Ga", 0.3333, 1.0, 0.4465], ["Ga", 0.1667, 0.1667, 0.4465], ["Ga", 0.3333, 0.5, 0.4465], ["Ga", 0.5, 0.8333, 0.4465], ["Ga", 0.5, 0.3333, 0.4465], ["Ga", 0.6667, 0.6667, 0.4465], ["Ga", 0.8333, 1.0, 0.4465], ["Ga", 0.6667, 0.1667, 0.4465], ["Ga", 0.8333, 0.5, 0.4465], ["Ga", 0.0, 0.8333, 0.4465], ["Ga", 1.0, 0.3333, 0.4465], ["N", 0.0, 0.5, 0.4324], ["N", 0.1667, 0.8333, 0.4324], ["N", 0.0, 0.0, 0.4324], ["N", 0.1667, 0.3333, 0.4324], ["N", 0.3333, 0.6667, 0.4324], ["N", 0.3333, 0.1667, 0.4324], ["N", 0.5, 0.5, 0.4324], ["N", 0.6667, 0.8333, 0.4324], ["N", 0.5, 0.0, 0.4324], ["N", 0.6667, 0.3333, 0.4324], ["N", 0.8333, 0.6667, 0.4324], ["N", 0.8333, 0.1667, 0.4324], ["Ga", 0.0, 0.5, 0.3893], ["Ga", 0.1667, 0.8333, 0.3893], ["Ga", 0.0, 0.0, 0.3893], ["Ga", 0.1667, 0.3333, 0.3893], ["Ga", 0.3333, 0.6667, 0.3893], ["Ga", 0.3333, 0.1667, 0.3893], ["Ga", 0.5, 0.5, 0.3893], ["Ga", 0.6667, 0.8333, 0.3893], ["Ga", 0.5, 0.0, 0.3893], ["Ga", 0.6667, 0.3333, 0.3893], ["Ga", 0.8333, 0.6667, 0.3893], ["Ga", 0.8333, 0.1667, 0.3893], ["N", 0.1667, 0.6667, 0.3752], ["N", 0.3333, 1.0, 0.3752], ["N", 0.1667, 0.1667, 0.3752], ["N", 0.3333, 0.5, 0.3752], ["N", 0.5, 0.8333, 0.3752], ["N", 0.5, 0.3333, 0.3752], ["N", 0.6667, 0.6667, 0.3752], ["N", 0.8333, 1.0, 0.3752], ["N", 0.6667, 0.1667, 0.3752], ["N", 0.8333, 0.5, 0.3752], ["N", 0.0, 0.8333, 0.3752], ["N", 1.0, 0.3333, 0.3752], ["H", 0.3333, 1.0, 0.3527], ["H", 0.1667, 0.1667, 0.3527], ["H", 0.3333, 0.5, 0.3527], ["H", 0.5, 0.8333, 0.3527], ["H", 0.6667, 0.6667, 0.3527], ["H", 0.6667, 0.1667, 0.3527], ["H", 0.8333, 0.5, 0.3527], ["H", 0.0, 0.8333, 0.3527], ["H", 1.0, 0.3333, 0.3527], ["Ga", 0.0031, 0.5041, 0.0009], ["Ga", 0.1672, 0.8328, 0.0008], ["Ga", 0.0064, 0.9998, 0.9993], ["Ga", 0.1727, 0.3372, 0.0004], ["Ga", 0.3345, 0.6687, 0.0018], ["Ga", 0.3351, 0.1682, 0.9979], ["Ga", 0.5053, 0.5064, 0.9991], ["Ga", 0.672, 0.8369, 0.9983], ["Ga", 0.5041, 0.9995, 0.9977], ["Ga", 0.6713, 0.3362, 0.0015], ["Ga", 0.8365, 0.6692, 0.0001], ["Ga", 0.8382, 0.1703, 0.0019], ["N", 0.1688, 0.6682, 0.015], ["N", 0.3382, 0.0017, 0.0124], ["N", 0.17, 0.1687, 0.0137], ["N", 0.3379, 0.503, 0.015], ["N", 0.5052, 0.8353, 0.0134], ["N", 0.5021, 0.3358, 0.0127], ["N", 0.6706, 0.6722, 0.0142], ["N", 0.8382, 0.0022, 0.0134], ["N", 0.668, 0.1651, 0.0141], ["N", 0.8366, 0.5037, 0.0151], ["N", 0.0027, 0.8352, 0.0151], ["N", 0.0053, 0.3366, 0.0144], ["Ga", 0.1667, 0.6668, 0.0576], ["Ga", 0.3344, 0.0006, 0.0562], ["Ga", 0.167, 0.1668, 0.0567], ["Ga", 0.3342, 0.5002, 0.0574], ["Ga", 0.5015, 0.8341, 0.0567], ["Ga", 0.4996, 0.3337, 0.0564], ["Ga", 0.6671, 0.6676, 0.0569], ["Ga", 0.834, 0.9995, 0.0568], ["Ga", 0.6661, 0.1657, 0.0571], ["Ga", 0.834, 0.5011, 0.0575], ["Ga", 0.9999, 0.8335, 0.0574], ["Ga", 0.0013, 0.3341, 0.0573], ["N", 0.0, 0.5, 0.0713], ["N", 0.1667, 0.8333, 0.0713], ["N", 0.0, 0.0, 0.0713], ["N", 0.1667, 0.3333, 0.0713], ["N", 0.3333, 0.6667, 0.0713], ["N", 0.3333, 0.1667, 0.0713], ["N", 0.5, 0.5, 0.0713], ["N", 0.6667, 0.8333, 0.0713], ["N", 0.5, 0.0, 0.0713], ["N", 0.6667, 0.3333, 0.0713], ["N", 0.8333, 0.6667, 0.0713], ["N", 0.8333, 0.1667, 0.0713], ["Ga", 0.0, 0.5, 0.1144], ["Ga", 0.1667, 0.8333, 0.1144], ["Ga", 0.0, 0.0, 0.1144], ["Ga", 0.1667, 0.3333, 0.1144], ["Ga", 0.3333, 0.6667, 0.1144], ["Ga", 0.3333, 0.1667, 0.1144], ["Ga", 0.5, 0.5, 0.1144], ["Ga", 0.6667, 0.8333, 0.1144], ["Ga", 0.5, 0.0, 0.1144], ["Ga", 0.6667, 0.3333, 0.1144], ["Ga", 0.8333, 0.6667, 0.1144], ["Ga", 0.8333, 0.1667, 0.1144], ["N", 0.1667, 0.6667, 0.1285], ["N", 0.3333, 1.0, 0.1285], ["N", 0.1667, 0.1667, 0.1285], ["N", 0.3333, 0.5, 0.1285], ["N", 0.5, 0.8333, 0.1285], ["N", 0.5, 0.3333, 0.1285], ["N", 0.6667, 0.6667, 0.1285], ["N", 0.8333, 1.0, 0.1285], ["N", 0.6667, 0.1667, 0.1285], ["N", 0.8333, 0.5, 0.1285], ["N", 0.0, 0.8333, 0.1285], ["N", 1.0, 0.3333, 0.1285], ["Ga", 0.1667, 0.6667, 0.1717], ["Ga", 0.3333, 1.0, 0.1717], ["Ga", 0.1667, 0.1667, 0.1717], ["Ga", 0.3333, 0.5, 0.1717], ["Ga", 0.5, 0.8333, 0.1717], ["Ga", 0.5, 0.3333, 0.1717], ["Ga", 0.6667, 0.6667, 0.1717], ["Ga", 0.8333, 1.0, 0.1717], ["Ga", 0.6667, 0.1667, 0.1717], ["Ga", 0.8333, 0.5, 0.1717], ["Ga", 0.0, 0.8333, 0.1717], ["Ga", 1.0, 0.3333, 0.1717], ["N", 0.0, 0.5, 0.1858], ["N", 0.1667, 0.8333, 0.1858], ["N", 0.0, 0.0, 0.1858], ["N", 0.1667, 0.3333, 0.1858], ["N", 0.3333, 0.6667, 0.1858], ["N", 0.3333, 0.1667, 0.1858], ["N", 0.5, 0.5, 0.1858], ["N", 0.6667, 0.8333, 0.1858], ["N", 0.5, 0.0, 0.1858], ["N", 0.6667, 0.3333, 0.1858], ["N", 0.8333, 0.6667, 0.1858], ["N", 0.8333, 0.1667, 0.1858], ["Ga", 0.0, 0.5, 0.2289], ["Ga", 0.1667, 0.8333, 0.2289], ["Ga", 0.0, 0.0, 0.2289], ["Ga", 0.1667, 0.3333, 0.2289], ["Ga", 0.3333, 0.6667, 0.2289], ["Ga", 0.3333, 0.1667, 0.2289], ["Ga", 0.5, 0.5, 0.2289], ["Ga", 0.6667, 0.8333, 0.2289], ["Ga", 0.5, 0.0, 0.2289], ["Ga", 0.6667, 0.3333, 0.2289], ["Ga", 0.8333, 0.6667, 0.2289], ["Ga", 0.8333, 0.1667, 0.2289], ["N", 0.1667, 0.6667, 0.243], ["N", 0.3333, 1.0, 0.243], ["N", 0.1667, 0.1667, 0.243], ["N", 0.3333, 0.5, 0.243], ["N", 0.5, 0.8333, 0.243], ["N", 0.5, 0.3333, 0.243], ["N", 0.6667, 0.6667, 0.243], ["N", 0.8333, 1.0, 0.243], ["N", 0.6667, 0.1667, 0.243], ["N", 0.8333, 0.5, 0.243], ["N", 0.0, 0.8333, 0.243], ["N", 1.0, 0.3333, 0.243], ["H", 0.3333, 1.0, 0.2655], ["H", 0.1667, 0.1667, 0.2655], ["H", 0.3333, 0.5, 0.2655], ["H", 0.5, 0.8333, 0.2655], ["H", 0.6667, 0.6667, 0.2655], ["H", 0.6667, 0.1667, 0.2655], ["H", 0.8333, 0.5, 0.2655], ["H", 0.0, 0.8333, 0.2655], ["H", 1.0, 0.3333, 0.2655], ["O", 0.9792, 0.3994, 0.902], ["Ti", 0.0245, 0.4465, 0.786], ["O", 0.5335, 0.4729, 0.751], ["O", 0.1816, 0.8618, 0.657], ["N", 0.876, 0.6717, 0.6586], ["O", 0.7579, 0.1713, 0.755], ["O", 0.5241, 0.4001, 0.8556], ["O", 0.3232, 0.6618, 0.9611], ["O", 0.2578, 0.8355, 0.7935], ["O", 0.2046, 0.6876, 0.74], ["O", 0.2935, 0.355, 0.777], ["O", 0.6978, 0.1301, 0.8553], ["Ti", 0.3632, 0.0361, 0.8016], ["Ti", 0.8809, 0.0375, 0.9407], ["O", 0.9802, 0.2352, 0.8633], ["N", 0.2265, 0.5699, 0.7895], ["N", 0.5365, 0.0672, 0.8097], ["O", 0.3165, 0.0204, 0.843], ["Ta", 0.8545, 0.5144, 0.6788], ["Ti", 0.2617, 0.5656, 0.7449], ["O", 0.322, 0.2608, 0.7231], ["Ti", 0.8483, 0.5101, 0.8238], ["N", 0.814, 0.4588, 0.8627], ["Ti", 0.2692, 0.4316, 0.8114], ["O", 0.7035, 0.3277, 0.9623], ["O", 0.7276, 0.8145, 0.7912], ["Ti", 0.1559, 0.2913, 0.8851], ["Ti", 0.9081, 0.9053, 0.7697], ["Ta", 0.2734, 0.3082, 0.6873], ["O", 0.8266, 0.0875, 0.8095], ["Ti", 0.946, 0.2191, 0.7349], ["O", 0.0631, 0.3217, 0.8079], ["Ta", 0.4982, 0.0242, 0.858], ["O", 0.0289, 0.017, 0.7993], ["O", 0.3181, 0.6538, 0.6571], ["O", 0.8672, 0.2976, 0.707], ["N", 0.5385, 0.1851, 0.7057], ["O", 0.8251, 0.8103, 0.9095], ["O", 0.4276, 0.835, 0.8391], ["Ti", 0.4046, 0.2922, 0.7614], ["N", 0.8282, 0.6779, 0.9588], ["N", 0.2091, 0.2665, 0.8413], ["O", 0.522, 0.9799, 0.9572], ["N", 0.2178, 0.6753, 0.8726], ["Ta", 0.377, 0.0495, 0.6853], ["O", 0.4949, 0.1827, 0.8767], ["O", 0.9892, 0.4823, 0.9607], ["O", 0.7583, 0.4707, 0.7181], ["N", 0.0397, 0.5927, 0.8292], ["O", 0.9196, 0.5414, 0.7706], ["Ti", 0.3997, 0.7183, 0.8763], ["Ta", 0.0151, 0.56, 0.8798], ["O", 0.8598, 0.1802, 0.9596], ["Ti", 0.8202, 0.2027, 0.8854], ["O", 0.3059, 0.4985, 0.7071], ["O", 0.9893, 0.6813, 0.7078], ["Ta", 0.6804, 0.2761, 0.7317], ["Ti", 0.5864, 0.6458, 0.763], ["O", 0.3885, 0.2223, 0.8075], ["O", 0.9882, 0.4718, 0.6588], ["O", 0.4637, 0.6839, 0.7462], ["Ti", 0.0353, 0.8468, 0.6776], ["Ti", 0.4392, 0.6357, 0.6778], ["O", 0.6292, 0.7618, 0.8586], ["Ti", 0.5633, 0.9005, 0.9283], ["Ti", 0.8908, 0.6408, 0.743], ["N", 0.5123, 0.5442, 0.9578], ["Ta", 0.0033, 0.1329, 0.827], ["Ta", 0.2234, 0.8773, 0.7426], ["O", 0.4346, 0.4723, 0.6621], ["Ti", 0.1804, 0.1061, 0.9302], ["Ti", 0.7199, 0.1576, 0.7966], ["O", 0.2105, 0.3663, 0.9601], ["O", 0.0651, 0.2306, 0.7032], ["O", 0.4727, 0.0153, 0.6565], ["O", 0.3177, 0.0563, 0.7614], ["O", 0.0283, 0.8275, 0.7575], ["O", 0.2747, 0.464, 0.9002], ["O", 0.17, 0.9547, 0.7088], ["N", 0.4786, 0.9135, 0.892], ["N", 0.3128, 0.1782, 0.6645], ["Ti", 0.6867, 0.6515, 0.9359], ["O", 0.6596, 0.505, 0.91], ["O", 0.273, 0.2147, 0.8912], ["Ti", 0.6471, 0.3781, 0.8853], ["O", 0.9166, 0.0381, 0.7473], ["O", 0.7025, 0.3793, 0.6579], ["O", 0.1285, 0.8022, 0.9615], ["O", 0.8484, 0.1622, 0.6555], ["O", 0.488, 0.7078, 0.914], ["O", 0.724, 0.2724, 0.9072], ["Ti", 0.8466, 0.3409, 0.9434], ["Ti", 0.9807, 0.2988, 0.6743], ["N", 0.0661, 0.39, 0.7505], ["O", 0.9249, 0.9779, 0.8548], ["O", 0.5061, 0.5781, 0.8017], ["O", 0.992, 0.9627, 0.6592], ["O", 0.1512, 0.3322, 0.6556], ["N", 0.0076, 0.9893, 0.9568], ["O", 0.7741, 0.7182, 0.7465], ["O", 0.7007, 0.8696, 0.956], ["O", 0.6001, 0.7635, 0.6602], ["O", 0.7777, 0.6311, 0.8204], ["Ta", 0.3654, 0.2266, 0.8509], ["O", 0.9878, 0.6661, 0.9063], ["Ti", 0.0101, 0.8017, 0.9364], ["Ti", 0.7831, 0.8899, 0.8806], ["Ti", 0.6583, 0.6948, 0.823], ["O", 0.0441, 0.1671, 0.9153], ["O", 0.3123, 0.1569, 0.9578], ["O", 0.3677, 0.917, 0.7157], ["O", 0.5837, 0.2812, 0.7643], ["Ta", 0.3454, 0.5287, 0.9409], ["N", 0.7602, 0.0223, 0.9052], ["Ta", 0.2426, 0.693, 0.8234], ["O", 0.1392, 0.9498, 0.9123], ["O", 0.8276, 0.3424, 0.8063], ["O", 0.3245, 0.5718, 0.8401]]}, "definitions": "The barrier for holes is the channel's valence edge less the insulator's, and that for electrons is the insulator's conduction edge less the channel's. By our own rule, the glass's valence edge passes over one filled level for every 20 anions, which in oxides usually puts it 0.2 to 0.7 eV under the highest, and with nitrogen can put it further. Its conduction edge passes over up to as many empty levels that are spread over fewer than ten atoms.", "run_times": ["r²SCAN and HSE06 on the channel's crystal (4 atoms): 11 s on 16 vCPUs (Intel Xeon).", "melt, quench and vibrations of the glass with PET-MAD, 6 runs (109 atoms): 1,966 to 2,389 s each on 4 vCPUs (AMD EPYC).", "r²SCAN relaxation of the glass in the DFT code, 6 runs (109 atoms): 270 to 823 s each on 16 vCPUs (AMD EPYC).", "levels of the glass in the DFT code, once with HSE06 and twice with dielectric-dependent PBE0, 6 runs (109 atoms): 324 to 640 s each on 16 vCPUs (AMD EPYC, Intel Xeon).", "melt and quench of the insulator on the channel with PET-MAD, 10 runs (286 atoms): 1,251 to 1,834 s each on 16 vCPUs (AMD EPYC).", "r²SCAN relaxation of the stack in the DFT code, 10 runs (376 atoms): 429 to 1,121 s each on 16 vCPUs (AMD EPYC)."]}